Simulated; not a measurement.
{"formula": "AgCd2GaS4", "space_group": "Pmn2_1", "property": "point defect", "of": {"defect": "Sr on Ag's site"}, "method": {"name": "HSE06 supercell at one k-point, with the atoms held where r²SCAN left them after a search in PBEsol, and corrected for its size", "program": "VASP 6.6.1, with our DFT code for the band gap and the permittivities, and pydefect 0.10.1 for the correction", "known_error": "Twenty donors' levels were 0.13 eV from measured ones on average, but the eight deeper than 0.1 eV were 0.3 off and the worst 1.2."}, "notes": ["Charges from +1 to −1 were calculated, in a supercell of 48 atoms whose images lie 9.6 Å apart. There, at one mean-value k-point, away from Γ, VASP relaxed seven defect structures with PBEsol, and then, with r²SCAN, the best at each charge that the defect held. A relaxation stops, often at its first step in the second functional, once it is predicted to gain under 4 meV more in the first or 8 meV in the second, and that gain is counted. One that runs out of steps may have up to 50 meV left. The size correction (after Kumagai and Oba) uses a static permittivity of 8.8 to 9.2 by axis.", "A DX centre isn't ruled out, since the search has missed that deep state of charge −1 in other such donors. Only the nearest neighbours are listed, so longer bonds may be left out.", "A shallow level's depth isn't the hybrid's own, since the model takes its mass and permittivity from the study in r²SCAN.", "The remaining notes are on the crystal's structure and ground state.", "r²SCAN puts Cu's and Ag's filled d levels too high, so such a compound's gap is typically 0.6 to 1.1 eV too narrow, and can close."], "caution": "Some of these results are doubtful; see the notes after them.", "values": {"host_band_gap_eV": 2.22, "stable_charges": [1, 0], "further_charges_may_be_stable": true, "transition_levels": [{"charges": "+1/0", "above_valence_band_eV": 2.19, "below_conduction_band_eV": 0.03, "kind": "shallow donor"}]}, "structure": {"cell": {"a": 8.178, "b": 6.926, "c": 6.631}, "sites": [["Ag", "2a", 0, 0.1596, 0], ["Cd", "4b", 0.2472, 0.3239, 0.496], ["Ga", "2a", 0, 0.8228, 0.4998], ["S", "2a", 0, 0.1338, 0.6146], ["S", "2a", 0, 0.8201, 0.1557], ["S", "4b", 0.2324, 0.6749, 0.6125]], "relaxed_in": "r²SCAN", "starting_structure": "a measured one from the Crystallography Open Database"}, "ground_state": {"method": "r²SCAN", "program": "our DFT code", "energy_above_hull_meV_per_atom": 0, "magnetic_order": "none"}, "notes_on_the_results": {"notes": ["VASP then ran HSE06 on two of the defect's structures and on the perfect cell, with the atoms held. Those are the states that were stable in r²SCAN or might become so, and the hybrid hasn't tested any other charge. The valence-band top is the perfect cell's highest level, moved by r²SCAN's step from its k-point to the true top, and the gap of 2.2 eV is HSE06's by our DFT code.", "As the Fermi level rises through the gap, the defect's charge goes from +1 to 0. (+1/0) is shallow: no deeper state of its electron was found, and a hydrogen-like model with a calculated band mass of 0.18 free-electron masses binds it by roughly 0.03 eV. No negative state was found to be stable in the gap.", "Counting from the valence-band top, the study from r²SCAN's energies, in the same gap, has (+1/0) shallow, about 0.03 eV from the conduction-band bottom by a hydrogen-like model.", "At a charge of +1, it has 4 S at 2.80 to 2.88 Å, where Ag had 4 S at 2.57 Å, and lies 0.3 Å off the site.", "In HSE06 some of the charge is in a band at a charge of 0, so that state is left out.", "These further numbers aren't settled. A state at a charge of 0 isn't counted, since some of the charge is in a band. If it is counted, then by HSE06's own states, at +1 and 0, (+1/0) lies 0.89 eV inside the conduction band. The energy of so spread an electron depends on the cell. At its one k-point, the perfect crystal's lowest empty level lies 1.20 eV above the conduction-band bottom, and the electron gains up to 0.12 eV by exchange with itself."]}, "run_times": {"this_property": ["Our DFT code, r²SCAN single point (16 atoms, 36 k-points): 11 s on 4 vCPUs (AMD EPYC).", "Our DFT code, HSE06 single point (16 atoms, 36 k-points): 1.9 min on 16 vCPUs (AMD EPYC).", "Our DFT code, r²SCAN single point with band energies (16 atoms, 54 k-points, bands at 4 k-points): 26 s on 4 vCPUs (AMD EPYC).", "Our DFT code, r²SCAN DFPT Γ-point phonons, permittivity and Born charges with their ground state (16 atoms, 48 k-points, 180-point k-mesh for the density and further k-points of its own for the field's response): 3.2 min on 16 vCPUs (AMD EPYC).", "pydefect, finite-size charge corrections, 8 runs: 2 to 3 s each on 4 vCPUs (AMD EPYC), summing to 21 s.", "Its runs, timed or not, include those on the perfect crystal, and the semilocal search for the defect's structures."]}}